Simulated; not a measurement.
{"formula": "WO(P2O7)", "space_group": "C2/m", "property": "point defect", "of": {"defect": "interstitial O"}, "method": {"name": "r²SCAN+rVV10 supercell at one k-point, searched from several starting structures in PBEsol, relaxed in VASP, given its energies by single points in our DFT code, corrected for its size, and set against HSE06's band edges", "program": "VASP 6.6.1 for the supercells' structures, with our DFT code for their energies, our DFT code for the band edges and the permittivity, and pydefect 0.10.1 for the correction", "known_error": "This sort of defect wasn't checked systematically, but donors' levels deeper than 0.1 eV were 0.4 eV from measured ones on average, and anion vacancies' 0.6 eV; formation energies were 0.5 eV off for Schottky and Frenkel pairs, nearly all in halides, and a like calculation of neutral oxygen vacancies was 0.8 eV off. All those tests but the oxygen vacancies' had VASP's energies for the supercells, and not our DFT code's. The cells weren't relaxed again in our DFT code, which would usually change the energies only slightly. A capture's relaxation and emission peak are more sensitive to that."}, "notes": ["Charges from +2 to −2 were calculated, in a supercell of 88 atoms whose images lie 9.5 Å apart. There, at one mean-value k-point, away from Γ, VASP relaxed 18 defect structures with PBEsol, and then, with r²SCAN+rVV10, the best at each charge that the defect held. A relaxation stops, often at its first step in the second functional, once it is predicted to gain under 4 meV more in the first or 8 meV in the second, and that gain is counted. One that runs out of steps may have up to 50 meV left. The size correction (after Kumagai and Oba) uses a static permittivity of 4.6 to 14.0 by axis.", "O₂ is taken as no richer than at 1000 K and 1 bar, and all else is at 0 K.", "The remaining notes are on the crystal's structure and ground state.", "The gap in r²SCAN+rVV10 is typically 20 to 30% too narrow, by our tests."], "caution": "Some of these results are doubtful; see the notes after them.", "values": {"host_band_gap_eV": 3.59, "stable_charges": [2, 1, 0, -2], "transition_levels": [{"charges": "+2/+1", "above_valence_band_eV": null, "below_conduction_band_eV": null}, {"charges": "+1/0", "above_valence_band_eV": 1.3, "below_conduction_band_eV": 2.29}, {"charges": "0/-2", "above_valence_band_eV": 2.99, "below_conduction_band_eV": 0.6}], "formation_energy_with_fermi_level_at_valence_band_top_eV": {"+2": null, "+1": 1.12, "0": 2.42, "-1": 6.21, "-2": 8.4}, "formation_energy_with_fermi_level_in_mid_gap_eV": 2.42, "growth_for_these_energies": {"favours_the_defect": "most", "chemical_potentials_from_elements_at_0_K_eV": {"O": -1.1}, "in_equilibrium_with": ["O₂ gas at 1000 K and 1 bar"]}, "opposite_growth": {"chemical_potentials_from_elements_at_0_K_eV": {"O": -2.86}, "in_equilibrium_with": ["solid P₂O₅ from the Materials Project", "solid WPO₅ from the Materials Project"], "adds_to_formation_energy_eV": 1.76}, "unpaired_electrons": {"+2": 2, "+1": 1, "0": 0, "-2": 0}, "capture_of_a_carrier": {"charge_before": 1, "captures": "electron", "zero_phonon_line_eV": 2.29, "relaxation_energy_eV": 1.32, "mean_phonon_energy_meV": 87, "huang_rhys_factor": 15.1, "classical_barrier_to_nonradiative_capture_eV": 0.18, "emission_peak_if_radiative_eV": 0.97, "emission_width_at_300_K_eV": 0.83}}, "structure": {"cell": {"a": 15.392, "b": 5.148, "c": 6.901, "beta": 102.55}, "sites": [["W", "4i", 0.0996, 0, 0.2943], ["P", "4i", 0.3365, 0, 0.9531], ["P", "4i", 0.3406, 0, 0.3866], ["O", "4i", 0.0126, 0, 0.7554], ["O", "4i", 0.2424, 0, 0.3611], ["O", "4i", 0.24, 0, 0.8814], ["O", "4i", 0.3733, 0, 0.1872], ["O", "8j", 0.112, 0.2648, 0.1089], ["O", "8j", 0.1142, 0.2621, 0.5012]], "relaxed_in": "r²SCAN+rVV10", "starting_structure": "a calculated one from the Materials Project"}, "ground_state": {"method": "r²SCAN+rVV10", "program": "our DFT code", "energy_above_hull_meV_per_atom": 0, "magnetic_order": "none"}, "notes_on_the_results": {"notes": ["Aligned by the mean electrostatic potential, HSE06's valence-band top lies 0.76 eV below r²SCAN+rVV10's, and its conduction-band bottom 0.41 eV above r²SCAN+rVV10's, whose gap is 2.42 eV with the supercell's settings. These values leave out spin–orbit coupling, which hardly changes the ground state's gap. Unless it is said below, a deep level stays put while those edges move, so its depth changes by that edge's shift.", "The formation energies and levels are from single points in our DFT code with r²SCAN+rVV10, at the same k-point, on the structures that VASP relaxed: the perfect cell's and the defect's at charges of +2, +1, 0, −1 and −2. The elements' energies are our DFT code's too, as the chemical potentials are. The structures, the spins, the orbitals that decide which states count and the relaxation that follows a capture are VASP's. So are r²SCAN's own gap and band edges above, and the energy by which the perfect crystal traps a carrier, which therefore compares only roughly with the energies here.", "The level (0/−2) takes more than one electron at once (negative U), and there the charge −1 lies 0.80 eV higher.", "At a charge of −2, it has 2 P at 1.55 to 1.70 Å, and one P atom has moved 0.7 Å towards it. At a charge of 0, it has 1 O at 1.46 Å. At a charge of +1, with one unpaired electron and 90% of the atoms' spin on two O, it has 1 O at 1.31 Å. At a charge of +2, with two unpaired electrons and 89% of the atoms' spin on two O, it has 1 O at 1.22 Å.", "From its element at 0 K, whatever else that would form, it costs 1.10 eV less.", "At a charge of +1 the defect can capture an electron from the conduction-band bottom, which frees 2.29 eV. The atoms then move, by 2.7 amu^½ Å in mass-weighted distance, and give 1.32 eV to phonons, so the emission peaks at 0.97 eV. Of that relaxation, 0.32 eV is the correction for the cell's size, mostly for the ions' polarisation beyond it. The motion and its forces are only those within the cell. By the forces that set off that motion, the phonons' mean energy is 87 meV, and so the Huang–Rhys factor is 15. That makes the band 0.80 eV wide at half its height in the cold, and 0.83 eV at 300 K. The two states' parabolas cross 0.18 eV up, which is the classical barrier to capture without light. Any error in HSE06's gap passes into these energies. Stiff modes rule the phonons' mean energy, so the Huang–Rhys factor is a lower bound. The electron is taken from its band's edge, though by this method it first traps itself in this crystal, by 0.41 eV, which would lower the zero-phonon line by as much. In our tests in GaN, this method's emission peaks were 0.15 to 0.9 eV too low.", "The level (+2/+1) lies inside r²SCAN's own valence band, and would leave the gap if it moved with that edge to HSE06's. By this method, the last hole at a charge of +2 is bound hardly more deeply, if at all, than one that traps itself in the perfect crystal, which gains 1.05 eV with its self-interaction avoided. So it may belong or pass to the host, and that charge may not be stable. Each charge's spin was chosen at a k-point that splits degenerate levels, and in PBEsol unless another came close there, so a higher one may be the true one. Only its likeliest places were calculated, so a lower one may have been missed. Only the nearest neighbours are listed, so longer bonds may be left out. In such a compound of W, HSE06's gap may be too wide as well as too narrow, and the levels' depths err with it. The edges' error also passes into the formation energies of charged states, and of those with a shallow or localised carrier.", "At one or more charges, the potentials at the distant atoms, on which the correction for the supercell's size is aligned, disagree among themselves. So that correction is unusually uncertain there, and the values that it's likeliest to spoil aren't given."]}, "run_times": {"this_property": ["Our DFT code, r²SCAN single point (22 atoms, 48 k-points): 15 s on 4 vCPUs (AMD EPYC).", "Our DFT code, r²SCAN single point (22 atoms, 144 k-points): 9 s on 16 vCPUs (AMD EPYC).", "Our DFT code, r²SCAN single point with band energies, 2 runs (22 atoms, 48 k-points): 7 s (bands at 38 k-points) and 10 s (bands at 78 k-points) on 16 vCPUs (AMD EPYC).", "Our DFT code, HSE06 single point with band energies (22 atoms, 48 k-points, bands at 2 k-points): 2.2 min on 16 vCPUs (AMD EPYC).", "Our DFT code, r²SCAN single point with band energies (22 atoms, 100 k-points, bands at 4 k-points): 8 s on 16 vCPUs (AMD EPYC).", "Our DFT code, r²SCAN DFPT Γ-point phonons, permittivity and Born charges with their ground state (22 atoms, 72 k-points, further k-points of its own for the field's response): 71 s on 16 vCPUs (AMD EPYC).", "pydefect, finite-size charge corrections, 18 runs: 2 to 4 s each on 4 vCPUs (AMD EPYC), summing to 55 s.", "Our DFT code, r²SCAN+rVV10 single point, 6 runs (1 k-point): from 18 s (88 atoms) to 65 s (89 atoms, charged cell) on 4 vCPUs (Intel Xeon), summing to 4.6 min.", "Our DFT code, r²SCAN+rVV10 single point with band energies (22 atoms, 100 k-points, bands at 4 k-points): 24 s on 4 vCPUs (Intel Xeon).", "Its runs, timed or not, include those on the perfect crystal, and any on an element, but not those behind its hull of competing phases."]}}